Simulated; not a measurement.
{"formula": "TeO3", "space_group": "C2/m", "property": "refractive index and optical absorption", "method": {"name": "r²SCAN+rVV10 by independent particles, moved to HSE06's gap, without excitons, local fields, phonons or spin–orbit coupling", "program": "dft", "known_error": "In our tests on 54 crystals with direct gaps over 1.2 eV, it missed the refractive index measured below the gap by 3% on average, while Abbe numbers were about a quarter too high, and absorption near the edge was often only half the measured."}, "notes": ["Local fields would lower the index and the absorption most for light polarised perpendicular to its layers. In our tests on four layered semiconductors, that index less the one within the layers was 0.2 to 0.6 too high, so a large birefringence may be half the real one, and a small one many times too small or of the wrong sign. If p, d or f levels of Te form a band edge, spin–orbit coupling mixes them, which can shrink the spread between polarisations.", "The onsets share the error of HSE06's gap. In our tests on 150 semiconductors to which it gave 1 to 4 eV, HSE06 missed the measured gap by 0.3 eV on average, and was up to about 1 eV too narrow in ionic ones.", "The remaining notes are on the crystal's structure and ground state.", "The gap in r²SCAN+rVV10 is typically 20 to 30% too narrow, by our tests."], "caution": "The crystal's structure or ground state is in some doubt; see the notes after the results.", "values": {"refractive_index_at_long_wavelengths": 1.88, "electronic_permittivity": 3.53, "refractive_index_at_589_nm": 1.91, "refractive_index_at_589_nm_by_polarisation": {"perpendicular to the ab plane": 1.85, "along a": 1.94, "along b": 1.94}, "birefringence_at_long_wavelengths": 0.093, "birefringence_at_589_nm": 0.095, "abbe_number": 35, "onset_of_direct_absorption_at_1_per_μm_eV": 4.18, "onset_above_band_gap_eV": 0.25, "onset_of_direct_absorption_at_10_per_μm_eV": 5.03, "direct_absorption_at_589_nm_per_μm": 0, "efficiency_of_an_ideal_solar_cell_0.5_μm_thick_by_direct_absorption_percent": 0.0}, "structure": {"cell": {"a": 5.166, "b": 8.939, "c": 4.975, "beta": 109.62}, "sites": [["Te", "4g", 0, 0.1664, 0], ["O", "4i", 0.1961, 0, 0.2314], ["O", "8j", 0.2375, 0.1885, 0.7707]], "relaxed_in": "r²SCAN+rVV10", "starting_structure": "a calculated one from the Alexandria database"}, "ground_state": {"method": "r²SCAN+rVV10", "program": "dft", "energy_above_hull_meV_per_atom": 72, "magnetic_order": "none"}, "notes_on_the_results": {"notes": ["Every transition is moved up by 1.09 eV, which makes the least direct gap 4.13 eV, as in HSE06. The band gap in HSE06 is 3.93 eV, and without phonons nothing is absorbed between the two.", "The transition across r²SCAN+rVV10's least direct gap, at Γ, is allowed: its Kane energy 2|p|²/m is 1.17 eV, as a mean over polarisations.", "Some polarisation reaches 1 per μm at 4.13 eV, and at 4.83 eV all of them do, a spread of 0.69 eV. The first polarisation lies nearly perpendicular to the ab plane and the last along b, 90° apart.", "Up to 11 eV, the mean ε₂, smoothed, has peaks of 2.7 at 6.1 eV, 5.5 at 9.3 eV and 6.4 at 10.6 eV.", "The remaining notes are on the crystal's structure and ground state.", "The crystal lies 72 meV per atom above another structure of this formula, a measured one (COD 7035629) in space group R-3c, whose strongest bonds, judged by their lengths, form a three-dimensional network."]}, "run_times": {"this_property": ["HSE06 single point with band energies (8 atoms, 100 k-points, bands at 2 k-points): 16 s on 16 vCPUs (AMD EPYC).", "r²SCAN+rVV10 single point with independent-particle optics, 2 runs (8 atoms, 180 k-points): 12 s (1 k-point for the optics, 14 empty bands) and 3.1 min (25 empty bands) on 4 vCPUs (AMD EPYC).", "Together these used 17 vCPU-minutes."]}}